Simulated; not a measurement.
{"material": "LaS", "space_group": "Fm-3m (225)", "method": "Plane-wave PAW DFT in our DFT code, on a perfect, fully ordered crystal, which may really be disordered, or stable only at another pressure or temperature. The main method, r²SCAN, relaxed it at 0 K within its space group, and searched its primitive cell for a lower electronic or magnetic state. Its Fermi surface is in r²SCAN, PBEsol, LAK (the meta-GGA of Lebeda, Aschebrock and Kümmel), HSE06 and r²SCAN with spin–orbit coupling, all from that structure and any moments, with no further search. Spin–orbit coupling is left out unless it's named. The interpolated bands were cut into sheets at a row of energies, for a thermal mean at 295 K, and Chambers's formula was summed over the electrons' semiclassical orbits on them, without magnetic breakdown. Except in any section on phonons, the scattering isn't calculated. Every state is assumed to have either the same mean free path λ or the same relaxation time, whose size then cancels from the weak-field Hall coefficient.", "definitions": "The Hall tensor R is that of E = (R B) × J, and is negative for electrons. Its mean is a third of its trace. The Hall density is 1/|eR|, from that mean, and counts the carriers only for a single round pocket. ρλ is the resistivity times an equal path, and its mean is that of the mean conductivity. The Hall mobility is the size of the mean R over the mean resistivity, so in an anisotropic metal it mixes directions. It's left out where the anisotropy is extreme, or puts it above the mobility for every choice of axes. The ballistic conductance is per area of the named plane. x lies along a, y in the plane of a and b, and z at right angles to both.", "tests": "Our tests, as shares of a Hall tensor's largest component (or of 0.5e-10 m³/C, if that is more), for assumed scattering: in the main method, finer meshes and sheets moved about 4,000 metals' tensors at 0 K by a median 0.3%, about one in 100 by over 10%, and the worst by 56%. Our own sum over the triangles stands in for the orbits where the usual sheets failed, where ρλ differs over tenfold between directions, or where the tensors at 0 and 295 K lie very far apart. In PBEsol, VASP with BoltzTraP2 repeated 131 cells of up to 8 atoms within a median 2.5% for equal paths and 5% for equal times, though a tenth were over about 20% off, and the worst 73%. The finer settings moved the mean transverse magnetoresistance at 100 T nm by a median 0.3% of itself and up to 20%, where it's over 0.001%. HSE06's k-mesh is twice as coarse as the others', and neither it nor the phonons' meshes were tested.", "lab_check": "Our Hall coefficients missed their lab check, which was fixed beforehand for equal paths. In 15 nonmagnetic compounds at room temperature, two of them silicides and none an aluminide, the main method's differed from the measured ones by a median 59%, with one sign wrong, and 5 of 14 elements' signs were wrong too. For equal times the compounds' differed by 57%, with no sign wrong. With the phonons' own scattering they differed by 39%, with no sign wrong, in the 14 that gave a value. Most of the measurements are of films or were read off figures, and three doubtful ones were left out. Other studies of three of our worst misses, which we looked for only afterwards, differ from those used by up to tenfold and lie nearer to ours, so these figures may overstate our errors up to twofold.", "series": ["Crystals in Fm-3m with 1 S and 1 X in the primitive cell: Hall coefficients", "Crystals in Fm-3m with 1 La and 1 X in the primitive cell: Hall coefficients"], "doubts": ["Dispersion may matter to its structure, and was left out, so any weakly bound layers or chains may lie too far apart."], "with_the_phonons'_scattering": {"method": "The linearised Boltzmann equation was solved at 295 K, at each functional's own 0 K lattice and without spin–orbit coupling, with harmonic phonons and their couplings from density-functional perturbation theory. It leaves out thermal expansion, anharmonicity, defects and all other scattering. The mean free path is ρλ over the resistivity, averaged over three axes.", "by_method": {"r²SCAN": {"Hall_coefficient_1e-10_m3_C": -2.93, "resistivity_uohm_cm": 17.4, "mean_free_path_nm": 6.55, "Hall_mobility_cm2_V_s": 17.0, "cell_lengths_A": [5.89, 5.89, 5.89]}, "PBEsol": {"Hall_coefficient_1e-10_m3_C": -2.83, "resistivity_uohm_cm": 13.8, "mean_free_path_nm": 8.02, "Hall_mobility_cm2_V_s": 21.0, "cell_lengths_A": [5.807, 5.807, 5.807]}, "RPBE": {"Hall_coefficient_1e-10_m3_C": -3.01, "resistivity_uohm_cm": 19.6, "mean_free_path_nm": 5.91, "Hall_mobility_cm2_V_s": 15.0, "cell_lengths_A": [5.931, 5.931, 5.931]}}, "the_resistivity's_lab_check": "This method missed its lab check. At room temperature the main method differed from the measured phonon-limited resistivities of 10 compounds by a factor of 1.6 on average (7 too low). Studies of one compound can differ by 70%. It differed from 16 less certain values, most of which include defects' resistance, by a factor of 1.9 on average (15 too low)."}, "Hall_coefficient_at_295_K_for_assumed_scattering_1e-10_m3_C": {"r²SCAN": {"equal_mean_free_paths": -2.69, "equal_relaxation_times": -2.83}, "PBEsol": {"equal_mean_free_paths": -2.72, "equal_relaxation_times": -2.83}, "LAK": {"equal_mean_free_paths": -2.68, "equal_relaxation_times": -2.82}, "HSE06": {"equal_mean_free_paths": -2.77, "equal_relaxation_times": -2.82}, "r²SCAN with spin–orbit coupling": {"equal_mean_free_paths": -2.67, "equal_relaxation_times": -2.83}}, "its_mean_for_equal_paths": {"sign": "All 5 methods with a value have it negative, though they share that assumption.", "range_across_methods_1e-10_m3_C": 0.1, "as_percent_of_their_mean_size": 3.7}, "from_that_mean": {"r²SCAN": {"sign": "as of electrons", "Hall_density_1e22_per_cm3": 2.32, "Hall_density_per_atom": 0.592, "Hall_mobility_for_each_nm_of_path_cm2_V_s": 2.36}, "PBEsol": {"sign": "as of electrons", "Hall_density_1e22_per_cm3": 2.29, "Hall_density_per_atom": 0.585, "Hall_mobility_for_each_nm_of_path_cm2_V_s": 2.39}, "LAK": {"sign": "as of electrons", "Hall_density_1e22_per_cm3": 2.33, "Hall_density_per_atom": 0.595, "Hall_mobility_for_each_nm_of_path_cm2_V_s": 2.35}, "HSE06": {"sign": "as of electrons", "Hall_density_1e22_per_cm3": 2.25, "Hall_density_per_atom": 0.574, "Hall_mobility_for_each_nm_of_path_cm2_V_s": 2.45}, "r²SCAN with spin–orbit coupling": {"sign": "as of electrons", "Hall_density_1e22_per_cm3": 2.34, "Hall_density_per_atom": 0.596, "Hall_mobility_for_each_nm_of_path_cm2_V_s": 2.35}}, "by_band_in_r²SCAN_for_equal_paths": {"about": "The bands near the Fermi level, upwards in energy, but for those with next to no part. Two that a screw axis sticks together on a face of the zone count as one.", "bands": [{"percent_of_the_conductivity": 100.0, "part_of_the_mean_Hall_coefficient_1e-10_m3_C": -2.69}]}, "magnetoresistance": {"about": "The rise of the resistivity in a field, in % and to no finer than 0.001, for equal paths. It depends only on the field times the path. A mean is over fields and currents along x, y and z. These values have no lab check.", "transverse_mean": {"r²SCAN": {"100 T nm": 0.14, "1000 T nm": 4.0}, "PBEsol": {"100 T nm": 0.12, "1000 T nm": 3.8}, "LAK": {"100 T nm": 0.14, "1000 T nm": 4.1}, "HSE06": {"100 T nm": 0.12, "1000 T nm": 3.5}, "r²SCAN with spin–orbit coupling": {"100 T nm": 0.14, "1000 T nm": 4.1}}, "longitudinal_mean": {"r²SCAN": {"100 T nm": 0.11, "1000 T nm": 1.7}, "PBEsol": {"100 T nm": 0.093, "1000 T nm": 1.5}, "LAK": {"100 T nm": 0.11, "1000 T nm": 1.8}, "HSE06": {"100 T nm": 0.089, "1000 T nm": 1.3}, "r²SCAN with spin–orbit coupling": {"100 T nm": 0.12, "1000 T nm": 1.8}}}, "Fermi_surface": {"r²SCAN": {"rho_lambda_1e-16_ohm_m2": 11.4, "mean_speed_1e5_m_s": 7.85, "ballistic_conductance_1e15_S_m2": {"(001)": 0.64, "(110)": 0.662, "(111)": 0.672}}, "PBEsol": {"rho_lambda_1e-16_ohm_m2": 11.4, "mean_speed_1e5_m_s": 7.37, "ballistic_conductance_1e15_S_m2": {"(001)": 0.637, "(110)": 0.663, "(111)": 0.673}}, "LAK": {"rho_lambda_1e-16_ohm_m2": 11.4, "mean_speed_1e5_m_s": 8.0, "ballistic_conductance_1e15_S_m2": {"(001)": 0.642, "(110)": 0.662, "(111)": 0.671}}, "HSE06": {"rho_lambda_1e-16_ohm_m2": 11.3, "mean_speed_1e5_m_s": 9.68, "ballistic_conductance_1e15_S_m2": {"(001)": 0.643, "(110)": 0.667, "(111)": 0.676}}, "r²SCAN with spin–orbit coupling": {"rho_lambda_1e-16_ohm_m2": 11.4, "mean_speed_1e5_m_s": 7.87, "ballistic_conductance_1e15_S_m2": {"(001)": 0.64, "(110)": 0.662, "(111)": 0.672}}}, "at_0_K": {"Hall_coefficient_1e-10_m3_C": {"r²SCAN": {"equal_mean_free_paths": -3.01, "equal_relaxation_times": -2.81}}, "largest_change_of_a_component_with_finer_meshes_and_sheets_in_r²SCAN": {"equal_mean_free_paths": {"1e-10_m3_C": 0.001, "percent_of_the_largest_component": 0.0}, "equal_relaxation_times": {"1e-10_m3_C": 0.0, "percent_of_the_largest_component": 0.0}}}, "copper_calculated_likewise": {"Hall_coefficient_at_295_K_1e-10_m3_C": {"with_the_phonons'_scattering": {"r²SCAN": -0.399, "PBEsol": -0.389, "RPBE": -0.477}, "equal_mean_free_paths": {"r²SCAN": -0.357, "PBEsol": -0.358, "LAK": -0.35, "HSE06": -0.375}, "equal_relaxation_times": {"r²SCAN": -0.452, "PBEsol": -0.453, "LAK": -0.444, "HSE06": -0.472}}, "transverse_magnetoresistance_at_100_T_nm_percent": {"r²SCAN": 0.027, "PBEsol": 0.027, "LAK": 0.027, "HSE06": 0.028}}, "structure_in_r²SCAN": {"conventional_cell": {"lengths_A": [5.89, 5.89, 5.89], "angles_deg": [90.0, 90.0, 90.0]}, "primitive_vectors_A": [[0.0, 2.945, 2.945], [2.945, 0.0, 2.945], [2.945, 2.945, 0.0]], "fractional_sites": [["La", 0.0, 0.0, 0.0], ["S", 0.5, 0.5, 0.5]]}, "run_times": ["r²SCAN relaxation of the crystal, with a search for lower electronic states, in our DFT code (2 atoms): 11 s on 32 vCPUs (AMD EPYC).", "r²SCAN Fermi sheets at 295 K, with their orbits in a magnetic field, in our DFT code (2 atoms): 26 s on 16 vCPUs (AMD EPYC).", "r²SCAN Fermi sheets at 0 K, with their orbits in a magnetic field, in our DFT code, 2 runs (2 atoms): 6 to 12 s each on 16 vCPUs (Intel Xeon).", "PBEsol Fermi sheets at 295 K, with their orbits in a magnetic field, in our DFT code (2 atoms): 24 s on 16 vCPUs (AMD EPYC).", "LAK Fermi sheets at 295 K, with their orbits in a magnetic field, in our DFT code (2 atoms): 23 s on 16 vCPUs (AMD EPYC).", "HSE06 Fermi sheets at 295 K, with their orbits in a magnetic field, in our DFT code (2 atoms): 25 s on 16 vCPUs (AMD EPYC).", "r²SCAN with spin–orbit coupling Fermi sheets at 295 K, with their orbits in a magnetic field, in our DFT code (2 atoms): 89 s on 16 vCPUs (AMD EPYC 9755).", "r²SCAN phonons and their Hall coefficient, in our DFT code (2 atoms): 66 s on 32 vCPUs (AMD EPYC).", "PBEsol relaxation of the crystal, with a search for lower electronic states, in our DFT code (2 atoms): 10 s on 32 vCPUs (AMD EPYC).", "PBEsol phonons and their Hall coefficient, in our DFT code (2 atoms): 45 s on 32 vCPUs (AMD EPYC).", "RPBE relaxation of the crystal, with a search for lower electronic states, in our DFT code (2 atoms): 10 s on 32 vCPUs (AMD EPYC).", "RPBE phonons and their Hall coefficient, in our DFT code (2 atoms): 61 s on 32 vCPUs (AMD EPYC)."]}